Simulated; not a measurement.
{"formula": "La2NiTiO6", "space_group": "P2_1/c", "property": "electronic permittivity and Born charges", "method": {"name": "HSE06 perturbation theory, with the ions held, on the structure from r²SCAN+U (U = 2.4 eV on Ni and 1.4 eV on Ti), in its magnetic order", "program": "dft", "known_error": "In our tests of HSE06 on 15 magnetic insulators, beside four in which it gave no value or didn't finish, the electronic permittivity was typically 6% from the measured one, and no crystal's mean error was much over 10%, except in two compounds of Eu, whose values were 20 and 51% too high."}, "notes": ["The indices and the reflectance, at normal incidence, hold well below the gap and above the vibrations, and the polarisability is by Clausius and Mossotti's relation. A single permittivity is a mean over directions, and the single index and the reflectance follow from the mean electronic permittivity. The principal indices are listed lowest first, and the birefringence is their spread.", "Tensors have x along a and y in the plane of a and b, and a Born tensor is that of the atom at its site's listed position, with a row for each direction of the field. An element's sites are numbered in the structure's order.", "The structure's stability wasn't tested in HSE06.", "The remaining notes are on the crystal's structure and ground state.", "In our tests on oxides of divalent Mn or Ni, the gap in r²SCAN with a U was mostly too narrow, by up to 1.8 eV.", "r²SCAN+U can choose the wrong magnetic order, or give one to a crystal that really has none."], "caution": "Some of these results are doubtful; see the notes after them.", "structure": {"cell": {"a": 5.552, "b": 5.588, "c": 9.622, "beta": 125.27}, "sites": [["La", "4e", 0.2422, 0.0353, 0.7492], ["Ni", "2a", 0, 0, 0], ["Ti", "2d", 0.5, 0, 0.5], ["O", "4e", 0.1808, 0.2066, 0.4596], ["O", "4e", 0.2521, 0.72, 0.4578], ["O", "4e", 0.3348, 0.0176, 0.2571]], "relaxed_in": "r²SCAN+U (U = 2.4 eV on Ni and 1.4 eV on Ti)", "starting_structure": "a calculated one from the Open Quantum Materials Database"}, "values": {"electronic_permittivity": 4.89, "refractive_index": 2.21, "principal_refractive_indices": [2.2, 2.207, 2.226], "birefringence": 0.026, "reflectance_below_the_gap": 0.142, "electronic_polarisability_Å3_per_formula_unit": 16.4, "electronic_permittivity_tensor": [[4.95, 0, 0.02], [0, 4.87, 0], [0.02, 0, 4.85]], "born_charges_e": [{"site": "La", "mean": 4.25, "tensor": [[4.42, 0.29, 0.14], [0.17, 4.2, 0], [-0.11, 0.13, 4.12]]}, {"site": "Ni", "mean": 2.25, "tensor": [[2.26, 0.09, -0.11], [-0.01, 2.23, 0.04], [0.05, 0.03, 2.25]]}, {"site": "Ti", "mean": 5.47, "tensor": [[5.54, 0.03, -0.07], [0.23, 5.38, -0.17], [0.27, -0.01, 5.48]]}, {"site": "O1", "mean": -2.69, "tensor": [[-3.13, 0.55, -0.19], [0.58, -2.68, 0.13], [-0.23, 0.03, -2.25]]}, {"site": "O2", "mean": -2.71, "tensor": [[-2.66, -0.6, -0.23], [-0.59, -3.2, -0.37], [-0.21, -0.33, -2.27]]}, {"site": "O3", "mean": -2.71, "tensor": [[-2.53, 0.19, 0.37], [0.18, -2.13, 0.11], [0.39, 0.15, -3.46]]}]}, "ground_state": {"method": "r²SCAN+U", "program": "dft", "energy_above_hull_meV_per_atom": 0, "magnetic_order": "antiferromagnetic"}, "notes_on_the_results": {"notes": ["The field's k-mesh was a little too coarse. So HSE06's response is corrected by half of the change that PBEsol+U shows from that mesh to a converged one, since HSE06's electronic permittivity changed by about that share in our tests. Uncorrected, the mean electronic permittivity is 4.86."]}, "run_times": {"this_property": ["HSE06 single point (40 atoms, 9 k-points, spin-polarised): 51 s on 16 vCPUs (AMD EPYC).", "HSE06 DFPT permittivity and Born charges with their ground state (40 atoms, 9 k-points, spin-polarised): 22 min on 32 vCPUs (AMD EPYC).", "PBEsol+U single point, 2 runs (40 atoms, spin-polarised): 49 s (16 k-points) and 71 s (80 k-points) on 4 vCPUs.", "PBEsol+U single point with band energies (40 atoms, 80 k-points, bands at 61 k-points, spin-polarised): 5 s on one H100 GPU.", "PBEsol+U single point with band energies (40 atoms, 80 k-points, bands at 11 k-points, spin-polarised): 33 s on 16 vCPUs (Intel Xeon).", "PBEsol+U DFPT permittivity and Born charges with their ground state (40 atoms, 9 k-points, spin-polarised): 3.9 min on 16 vCPUs (Intel Xeon).", "PBEsol+U DFPT permittivity and Born charges with their ground state (40 atoms, 16 k-points, 96-point k-mesh for the field's response in a reduced basis, spin-polarised): 7.6 min on one H100 GPU.", "Together these used 14 vCPU-hours and 7.7 min of an H100."]}}